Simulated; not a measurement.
{"formula": "KHPo", "space_group": "Pm", "property": "band gap", "method": {"name": "HSE06, without phonons or spin–orbit coupling, but for the values that name the coupling", "program": "dft", "known_error": "In our tests HSE06 closed several narrow gaps, of up to 0.3 eV, and an optical one of 0.75 eV. A zero can also be false where the real crystal has a lower symmetry."}, "notes": ["The calculation keeps the crystal's symmetry, so it could miss a gap that needs orbitals or charges to order, or atoms to pair.", "The remaining notes are on the crystal's structure and ground state.", "The crystal's structure is within 0.1 Å of space group Amm2.", "Nearly all the compounds of Po from which the hull is built are copies of like elements' compounds, so a missing competing phase is likelier than usual."], "structure": {"cell": {"a": 5.606, "b": 6.456, "c": 5.639, "beta": 117.64}, "sites": [["K", "1a", 0, 0, 0], ["K", "1b", 0.3222, 0.5, 0.6849], ["H", "1a", 0.2399, 0, 0.6411], ["H", "1a", 0.3667, 0, 0.7729], ["Po", "2c", 0.6606, 0.2501, 0.3434]], "relaxed_in": "r²SCAN+rVV10", "starting_structure": "a guess, made by putting other elements into another crystal's structure, with its cell estimated from like compounds, by learned potentials and a fit to DFT's volumes"}, "values": {"band_gap_eV": 0.0, "band_gap_with_spin_orbit_eV": 0.0}, "ground_state": {"method": "r²SCAN+rVV10", "program": "dft", "energy_above_hull_meV_per_atom": 21, "band_gap_eV": 0.0, "band_gap_with_spin_orbit_eV": 0.0, "magnetic_order": "none"}, "notes_on_the_results": {"notes": ["When HSE06 is made self-consistent with spin–orbit coupling, there is still no gap.", "The remaining notes are on the crystal's structure and ground state.", "The crystal's relaxation began in space group P1 with 6 atoms in the primitive cell, and ended within 0.03 Å of the higher symmetry of space group Pm."]}, "run_times": {"this_property": ["HSE06 single point with band energies (6 atoms, 90 k-points, bands at 11 k-points): 36 s on 16 vCPUs (Intel Xeon).", "r²SCAN+SOC single point with band energies (6 atoms, 144 k-points, with a search for the band edges over many further k-points): 3.5 min on 16 vCPUs (Intel Xeon).", "HSE06+SOC single point with band energies (6 atoms, 90 k-points, bands at 2 k-points): 15 min on 16 vCPUs (Intel Xeon).", "r²SCAN single point, 2 runs (6 atoms): 11 s (48 k-points) and 64 s (504 k-points) on 4 vCPUs (Intel Xeon).", "r²SCAN single point with band energies (6 atoms, 240 k-points, bands at 369 k-points): 16 s on 16 vCPUs (Intel Xeon).", "Together these used 5.3 vCPU-hours."]}}